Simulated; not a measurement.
{"molecule": "In(O2CH)3", "what": "The cross section and rate for the ionisation of tris(formato)indium by electrons, with its polarisability, in the gas", "formula": "C3H3InO6", "ligands": {"O2CH": "formato"}, "about": "Each species is calculated as one molecule in vacuum, in its lowest form found. Molecules are chosen to fill series, and some have never been made.", "series": ["The ions of M(O2CH)3, in the gas", "The ions of InX3, in the gas", "The ions of InMe₃₋ₙ(O2CH)ₙ, in the gas", "The ions of In(O2CH)ₙ, in the gas"], "method": {"structure": "The lowest form found of the neutral, a singlet, from starts that the learned potential OrbMol-v2 proposed. It was relaxed in ωB97X-D3(BJ), in PySCF.", "cross_section": "The binary-encounter-Bethe (BEB) model of Kim and Rudd (Phys. Rev. A 50, 3954), a formula with no fitted constant, on the binding and kinetic energies of Hartree–Fock orbitals from PySCF 2.15.1. Those are in def2-TZVP. The level with the largest share (98%) of the orbital that ωB97X-D3(BJ)'s ion lacks is moved to ωB97M-V's vertical ionisation energy, as is any that lies above that, and the others keep Hartree–Fock's energies, which are often too deep. The rates depend strongly on those levels, so they're rougher than the peak. It's the total over all the ions that a collision gives, but leaves out excitation followed by autoionisation. Orbitals of like energies are listed together. Atoms beyond Ne have that basis uncontracted, and SBKJC core potentials, after Huo and Kim (Chem. Phys. Lett. 319, 576). Ionisation from those cores is left out.", "on_G₀W₀'s_levels": "The same sum, on ωB97X-D3(BJ)'s orbitals in that basis, with their binding energies from PySCF's G₀W₀ (density-fitted, by analytic continuation), and with no level moved. Each estimates a band of the photoelectron spectrum, without spin–orbit coupling, though beyond about 20 eV a real band often breaks up into satellites. Levels that DFT puts deeper than 40 eV only keep DFT's energies, and are marked so. A level's make-up is Löwdin's, in the free atoms' orbitals.", "dipole_and_polarisability": "ωB97M-V without its VV10 term, in PySCF, with all electrons in x2c-TZVPPall and diffuse functions. The polarisability is the electronic part alone, from the dipole in small static fields."}, "checks_against_measurements": ["On 13 measured peak cross sections of main-group molecules (etchants, CO2 and halides of Si, Ga, Ge and Sn), BEB on Hartree–Fock's levels is off by a mean of 1.54 Å² (20.6%), and it misses the limits that were set beforehand (20% in values, 50% in their differences, and 85% of those with the right sign). Its mean signed error is -9.8%, and its largest is 3.71 Å². Its differences between related molecules are 38% off, and 10 of the 11 that are clearly not zero have the right sign. On those 13, BEB on G₀W₀'s levels is off by 22.7%, and misses the limits too. On 7 more (alcohols, oxides of nitrogen and C2H2), which are too few to judge, the two are off by 12.5% and 20.6%, or 16.1% and 19.5% with a rough value for SiMe4.", "The rates, and the cross sections away from the peak, aren't checked.", "On 240 measured photoelectron bands up to 20 eV, of 50 small closed-shell molecules with no metal (matched in order), G₀W₀ is off by a mean of 0.24 eV (1.6%) and at most 1.0 eV, which passes the limit of 3% that was set beforehand. On 58 measured first bands of closed shells, many with heavy atoms, G₀W₀ is off by a mean of 0.15 eV (1.3%) and at most 0.5 eV, which passes the limit of 3% that was set beforehand. Radicals' aren't checked.", "On 16 measured polarisabilities (of hydrides, halides, three metallocenes and OsO4), ωB97M-V is off by a mean of 0.31 Å³ (3.6%), which passes the limit of 6% that was set beforehand, as do its trends. It had no case like this one, so this counts as unchecked."], "vertical_ionisation_energy_eV": {"ωB97M-V": 11.47, "PBE0-D3(BJ)": 10.84, "r²SCAN-D4": 10.31, "B2GP-PLYP-D3(BJ)": 11.2}, "Hartree–Fock_orbitals_[binding_eV,kinetic_eV,electrons]": [[13.3, 64.4, 10, "moved to the ionisation energy"], [13.9, 58.3, 4], [14.0, 66.0, 2], [15.6, 45.3, 2], [17.4, 48.1, 6], [18.3, 65.1, 4], [18.9, 59.0, 2], [19.8, 57.2, 6], [23.1, 51.0, 4], [23.6, 46.6, 2], [29.2, 121.3, 10], [36.8, 77.3, 6], [40.1, 67.4, 6], [98.6, 89.5, 6], [145.7, 59.6, 2], [310.4, 436.1, 6], [560.1, 794.4, 12]], "BEB_cross_section_Å²": {"12 eV": 0.154, "15 eV": 1.22, "20 eV": 3.64, "30 eV": 8.55, "50 eV": 13.9, "70 eV": 16.0, "100 eV": 16.6, "200 eV": 14.7, "500 eV": 9.38, "1000 eV": 5.9}, "its_peak": {"eV": 100, "Å²": 16.6}, "BEB_rate_coefficient_for_Maxwellian_electrons_m³_per_s": {"kT = 2 eV": {"value": 1.7e-16, "with_the_methods'_highest_and_lowest_ionisation_energies": [1.7e-16, 3.2e-16]}, "kT = 3 eV": {"value": 1.7e-15, "with_the_methods'_highest_and_lowest_ionisation_energies": [1.7e-15, 2.6e-15]}, "kT = 5 eV": {"value": 1.4e-14, "with_the_methods'_highest_and_lowest_ionisation_energies": [1.4e-14, 1.8e-14]}, "kT = 10 eV": {"value": 8.5e-14, "with_the_methods'_highest_and_lowest_ionisation_energies": [8.5e-14, 9.8e-14]}}, "on_G₀W₀'s_levels": {"G₀W₀_levels_[binding_eV,kinetic_eV,electrons,make-up]": [[11.6, 71.6, 4, "95% O 2p"], [12.1, 65.4, 8, "99% O 2p"], [12.5, 58.9, 4, "75% O 2p"], [14.6, 44.9, 2, "44% O 2p, 24% In 5s"], [15.8, 50.6, 6, "63% O 2p, 32% C 2p"], [16.4, 64.0, 4, "69% O 2p"], [17.0, 59.3, 2, "69% O 2p"], [17.5, 60.7, 6, "59% O 2p"], [20.7, 50.0, 4, "23% C 2p, 22% O 2p"], [21.2, 44.8, 2, "27% O 2p, 22% C 2p"], [25.5, 119.0, 10, "96% In 4d"], [31.1, 78.8, 6, "68% O 2s, 26% C 2p"], [34.1, 67.8, 6, "53% O 2s, 23% C 2s"], [86.1, 89.8, 6, "100% In 4p", "DFT's"], [129.2, 60.4, 2, "99% In 4s", "DFT's"], [283.8, 435.5, 6, "99% C 1s", "DFT's"], [523.7, 793.8, 12, "100% O 1s", "DFT's"]], "BEB_cross_section_Å²": {"12 eV": 0.0391, "15 eV": 1.29, "20 eV": 4.36, "30 eV": 9.94, "50 eV": 15.9, "70 eV": 18.0, "100 eV": 18.6, "200 eV": 16.3, "500 eV": 10.3, "1000 eV": 6.48}, "its_peak": {"eV": 97, "Å²": 18.6}, "BEB_rate_coefficient_for_Maxwellian_electrons_m³_per_s": {"kT = 2 eV": 1.7e-16, "kT = 3 eV": 1.9e-15, "kT = 5 eV": 1.6e-14, "kT = 10 eV": 9.8e-14}, "agreement": "Its first level, at 11.62 eV, is 1% above ωB97M-V's vertical ionisation energy. Its peak is 12% above that on Hartree–Fock's levels, and its rate at kT = 3 eV is 10% above theirs."}, "in_ωB97M-V": {"dipole_moment_D": 0.0, "mean_polarisability_Å³": 11.9}, "atoms_in_ωB97X-D3(BJ)_Å": "In 0.000 0.000 0.000; O -1.015 1.658 1.023; C -1.645 0.823 1.733; O -1.462 -0.418 1.586; H -2.364 1.183 2.489; O -1.222 -0.318 -1.798; C -0.434 0.422 -2.453; O 0.569 0.953 -1.897; H -0.624 0.606 -3.525; O 1.928 -0.035 1.054; C 2.077 -1.245 0.721; O 1.201 -1.840 0.033; H 2.985 -1.789 1.037", "run_times": ["ωB97X-D3(BJ) relaxations of a neutral species, with its vibrations, and its single points in four functionals and with spin–orbit coupling, and its ions at that structure, its Hartree–Fock orbitals and its dipole in small fields, in PySCF (13 atoms): 1,191 s on 8 vCPUs (AMD EPYC).", "ωB97X-D3(BJ) single points of a neutral and its cation, with the neutral's Hartree–Fock orbitals and G0W0 levels, in PySCF (13 atoms): 202 s on 8 vCPUs (AMD EPYC)."]}